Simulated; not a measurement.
{"step": "Si–Si + H₂O → Si–OH + H–Si", "site": "a vacancy of O", "place": "0.9 Å into the Si from interface 1, Si(001) under SiO₂", "stack": "SiO₂ on Si(001) (model 3)", "series": ["the reactions of one O vacancy (at O208, a vacancy of O) in a stack of SiO₂ on Si(001) (model 3), by the reagent", "the step Si–Si + H₂O → Si–OH + H–Si, at the O vacancy of amorphous SiO₂ in a stack of SiO₂ on Si(001) (model 3), by its depth at interface 1, Si(001) under SiO₂", "Si–Si + H₂O → Si–OH + H–Si, at the vacancy that O208 leaves in a stack of SiO₂ on Si(001) (model 3), and in stacks of the same bonding, by the channel's share of Ge"], "model": "The clean cell has 208 atoms and is 10.9 × 10.9 Å in the plane. It repeats 18 Å of Si and 12 Å of amorphous SiO₂, with no vacuum. In the plane the Si has r²SCAN's lattice constant (a = 5.444 Å). The film is one small, fully bonded network of about 2.2 g/cm³, which stands in for the glass. The channel's atoms with one, two and three bonds to O number 2, 5 and 2 at interface 1, and 2, 5 and 0 at interface 2. The cell is one of 48 networks that were annealed by switching bonds under a model of springs, with six H atoms on chosen sorts of site. The learned potential PET-MAD relaxed the lowest, and r²SCAN chose among eight for a low energy, a clean gap, a small field in the channel and a usual density. The cell was aged until 47 anneals and pushes with PET-MAD proposed nothing that r²SCAN put 0.01 eV lower. r²SCAN then relaxed its atoms and its period. A real interface has many local structures, and this is only one. The disorder of so small a cell leaves a built-in field of about 0.5 V/nm in the film, in HSE06, which shifts its levels with depth.", "method": "Plane-wave PAW DFT in our DFT code, with waves that fade out about a cutoff of 510 eV and end at 561, the one k-point (¼, ¼, ¼) and 0.01 eV of Gaussian smearing. A model of springs sketched routes for this step, with its possible partners and the sides from which they meet. A learned potential followed those, and proposed 2 routes. The meta-GGA r²SCAN took a single point at each one's top, and relaxed the ends of each, with all atoms free in a fixed lattice. It ran a climbing-image nudged elastic band of five inner images on 2 of them, and the one with about the lowest top is given, with a preference for the named bonds and for low ends. The screened hybrid HSE06 then relaxed that route's ends and band again. The values in the double range-separated hybrid HISS are single points on HSE06's structures. The values in r²SCAN+rVV10 and the GGA RPBE are single points on r²SCAN's structures. The periodic images of each stage's fitted dipole are removed by this study's own model of layered dielectrics. Every functional's start, top and end were solved with a search for lower electronic states. This is one step at one site of one model, and another mechanism can be lower. The energies have no vibrations, tunnelling or temperature.", "known_errors": "Against 10 measured activation energies of H₂'s reaction with dangling bonds and of the H's loss, with zero-point terms, HSE06 was 0.35 eV off on average (16% of their size). That missed our marks, but beat predicting no change between like cases. The others' mean misses were: HISS 0.36 eV (17%), r²SCAN 0.39 eV (18%). At the Si and Ge of a channel, its barriers counted from H₂ in the gas were on average 0.33 eV too low (21%), and its energies to free an H atom 0.48 eV too high (18%). Some of the measured barriers count from H₂ dissolved in the oxide, which could move that first error by 0.1 eV (6%) either way. Those are all in Si, SiGe, SiC or SiO₂, and no other material's, passivant's or step's energy was checked. In 162 cases drawn at random, a wider search from another seed found a top over 0.1 eV lower in r²SCAN for 11, by up to 1.05 eV (65% of its barrier). In 124 cases, VASP's r²SCAN barrier on the same structures differed by 0.01 eV on average (0.9%). A site alone was relaxed once from the clean stack's structure, with no search for lower forms. ", "notes": ["In HSE06 and r²SCAN the step between the relaxed ends differs from its name, as Si98–O209 is bonded at both ends.", "In r²SCAN another route's start, with the reactants placed otherwise, lies 0.17 eV under this one's, so the barrier from there is that much higher."], "conventions": "The reaction energy is the end's less the start's. Each is this route's own local minimum, with the reactants or the products side by side, and their lowest form can lie well under it. Atoms keep their numbers in the clean stack, but for added ones and the site's own H, which follow those, and z runs across the layers. Each near atom is given in one periodic image, so a bond may cross the cell's edge. An IAO charge is an atom's charge in our DFT code's intrinsic atomic orbitals.", "bonds_in_HSE06": {"broken": ["Si98–Si99", "O209–H211"], "formed": ["Si99–H211"]}, "barrier_eV": {"HSE06": 0.32, "HISS": 0.3, "r²SCAN": 0.34, "r²SCAN+rVV10": 0.34, "RPBE": 0.47}, "reverse_barrier_eV": {"HSE06": 1.4, "HISS": 1.61, "r²SCAN": 1.46, "r²SCAN+rVV10": 1.42, "RPBE": 1.25}, "reaction_energy_eV": {"HSE06": -1.09, "HISS": -1.31, "r²SCAN": -1.12, "r²SCAN+rVV10": -1.09, "RPBE": -0.78}, "eV over the neutral site alone and H₂O in the gas": {"start": {"HSE06": 0.12, "HISS": 0.1, "r²SCAN": -0.09, "r²SCAN+rVV10": -0.3, "RPBE": 0.59}, "top": {"HSE06": 0.44, "HISS": 0.4, "r²SCAN": 0.25, "r²SCAN+rVV10": 0.03, "RPBE": 1.07}, "end": {"HSE06": -0.96, "HISS": -1.21, "r²SCAN": -1.21, "r²SCAN+rVV10": -1.39, "RPBE": -0.19}}, "agreement_of_the_functionals": {"spread_of_the_barrier": "0.17 eV, or 53% of HSE06's barrier", "all_give_the_reaction_energy_one_sign": true}, "paths": {"HSE06": {"distance_along_it_angstrom": [0.0, 0.89, 1.16, 1.77, 2.41, 3.37, 3.64], "uncorrected_energy_eV": [0.0, 0.13, 0.21, 0.32, -0.18, -1.09, -1.1], "lengths_angstrom": {"Si98–Si99": [2.62, 2.86, 2.98, 3.27, 3.41, 3.73, 3.73], "Si98–O209": [1.97, 1.88, 1.86, 1.82, 1.69, 1.64, 1.64], "Si99–H211": [2.57, 2.45, 2.37, 2.13, 1.62, 1.47, 1.47], "O209–H211": [0.97, 0.97, 0.97, 1.01, 1.45, 2.12, 2.17]}}, "r²SCAN": {"distance_along_it_angstrom": [0.0, 0.91, 1.14, 1.74, 2.38, 3.53, 3.57], "uncorrected_energy_eV": [0.0, 0.14, 0.22, 0.33, -0.22, -1.14, -1.14], "lengths_angstrom": {"Si98–Si99": [2.62, 2.86, 2.97, 3.25, 3.39, 3.72, 3.72], "Si98–O209": [1.98, 1.89, 1.87, 1.83, 1.69, 1.64, 1.64], "Si99–H211": [2.6, 2.46, 2.39, 2.13, 1.61, 1.47, 1.47], "O209–H211": [0.97, 0.97, 0.97, 1.01, 1.48, 2.19, 2.19]}}}, "hydrogen's_vibrations_in_r²SCAN": {"moving_atoms_with_all_others_held": ["H211"], "harmonic_modes_per_cm": {"start": [551, 1189, 3533], "top": [616, 981, 2708], "end": [587, 735, 2235]}, "note": "The top's unstable mode needs atoms that are held here, so it isn't among these, and the top's zero-point term keeps a mode too many.", "zero_point_energy_to_add_eV": {"barrier": {"H": -0.06, "D": -0.043}, "reverse_barrier": {"H": 0.046, "D": 0.033}, "reaction_energy": {"H": -0.106, "D": -0.075}}}, "rates": {"about": "Estimates as (kT/h) exp(−barrier/kT), with any zero-point term above, and with no entropy or tunnelling. They are for atoms that already lie as at that end, so the supply of a reactant isn't in them. A barrier under 0.15 eV has none, nor has a path with no top between its ends, or an end that is held or that lies over a dip. The isotope ratio is from the harmonic partition functions of the modes above. An error of 0.1 eV is a factor of 18 at 125 °C, and of 6 at 400 °C.", "forward at 125 °C": {"log10_per_second": {"HSE06": 9.6, "HISS": 9.9, "r²SCAN": 9.4, "r²SCAN+rVV10": 9.4, "RPBE": 7.7}, "spread_in_decades": 2.2, "rate_over_that_with_D_for_every_moving_H": 1.7}, "forward at 400 °C": {"log10_per_second": {"HSE06": 11.2, "HISS": 11.4, "r²SCAN": 11.1, "r²SCAN+rVV10": 11.1, "RPBE": 10.1}, "spread_in_decades": 1.3, "rate_over_that_with_D_for_every_moving_H": 1.3}, "reverse at 125 °C": {"log10_per_second": {"HSE06": -5.4, "HISS": -8.0, "r²SCAN": -6.1, "r²SCAN+rVV10": -5.6, "RPBE": -3.5}, "spread_in_decades": 4.5, "rate_over_that_with_D_for_every_moving_H": 0.7}, "reverse at 400 °C": {"log10_per_second": {"HSE06": 2.3, "HISS": 0.7, "r²SCAN": 1.9, "r²SCAN+rVV10": 2.2, "RPBE": 3.4}, "spread_in_decades": 2.7, "rate_over_that_with_D_for_every_moving_H": 0.8}}, "electrons_in_HSE06": {"gap of Si, eV": 1.13, "start": {"iao_charges": {"O209": -0.66, "H210": 0.41, "H211": 0.42, "Si99": 0.44, "Si98": 0.68}}, "top": {"iao_charges": {"O209": -0.64, "H210": 0.42, "H211": 0.36, "Si99": 0.24, "Si98": 0.86}, "localised orbitals over the valence edge of Si": [{"eV": -0.2, "spin": "both", "filling": 1.0, "largest_shares": {"Si99": 0.14, "H211": 0.07, "Si92": 0.04, "Si91": 0.03}}]}, "end": {"iao_charges": {"O209": -0.83, "H210": 0.4, "H211": -0.13, "Si99": 0.7, "Si98": 1.01}}}, "ends_in_HSE06": {"start": [{"atom": "O209", "bonds_angstrom": {"H211": 0.968, "H210": 0.978, "Si98": 1.967}, "bond_angles_degrees": [110.2, 120.2, 121.7]}, {"atom": "H210", "bonds_angstrom": {"O209": 0.978}}, {"atom": "H211", "bonds_angstrom": {"O209": 0.968}}, {"atom": "Si99", "bonds_angstrom": {"O190": 1.693, "Si92": 2.342, "Si91": 2.351, "Si98": 2.622}, "bond_angles_degrees": [103.8, 106.0, 107.3, 111.3, 113.6, 114.7]}, {"atom": "Si98", "bonds_angstrom": {"O203": 1.71, "O209": 1.967, "Si95": 2.317, "Si90": 2.328, "Si99": 2.622}}], "end": [{"atom": "O209", "bonds_angstrom": {"H210": 0.962, "Si98": 1.64}, "bond_angles_degrees": [117.4]}, {"atom": "H210", "bonds_angstrom": {"O209": 0.962}}, {"atom": "H211", "bonds_angstrom": {"Si99": 1.473}}, {"atom": "Si99", "bonds_angstrom": {"H211": 1.473, "O190": 1.637, "Si91": 2.31, "Si92": 2.333}, "bond_angles_degrees": [98.4, 101.5, 108.4, 113.6, 115.9, 116.0]}, {"atom": "Si98", "bonds_angstrom": {"O209": 1.64, "O203": 1.647, "Si95": 2.27, "Si90": 2.325}, "bond_angles_degrees": [100.1, 102.9, 106.1, 113.5, 115.3, 116.4]}]}, "near_atoms_in_HSE06_angstrom": {"start": {"H211": [-0.43, 0.12, 0.78], "O209": [0.36, -0.41, 0.59], "H210": [0.42, -1.17, 1.21], "Si99": [-1.0, 1.1, -1.53], "Si98": [1.05, -0.52, -1.25], "O190": [-1.71, 1.6, -0.07], "O108": [-0.63, -2.72, -1.04], "O200": [1.83, 2.21, 1.21], "O203": [2.25, -1.45, -0.47], "O157": [0.32, -2.34, 2.6], "O166": [-1.32, -0.4, 3.17], "Si90": [0.07, -2.23, -2.5], "O183": [0.13, 1.88, 3.17], "Si95": [2.68, 0.45, -2.57], "Si91": [-2.72, 0.1, -2.78], "Si124": [-1.13, -2.03, 3.32], "Si131": [-3.07, 2.24, 0.54], "Si92": [-0.14, 2.87, -2.8], "O188": [2.83, -2.13, 1.96], "Si117": [1.64, 2.35, 2.81], "Si126": [-0.57, 0.74, 4.06], "Si123": [3.44, -1.94, 0.47], "O177": [-2.28, -2.76, 2.48], "Si127": [1.8, -2.97, 2.85], "O191": [-4.22, 1.09, 0.6], "O204": [-2.7, 2.77, 2.03], "Si81": [-1.39, -1.26, -4.11], "Si103": [3.98, 1.79, -1.06], "Si84": [1.33, 1.6, -4.11], "O152": [4.67, -0.88, 0.59], "O196": [-3.61, 3.54, -0.28], "Si85": [3.96, -1.14, -3.89]}, "top, those over 0.1 Å from the start": {"H211": [0.0, 0.0, 0.0], "O209": [0.82, -0.53, 0.26], "H210": [0.62, -1.25, 0.9], "Si99": [-1.08, 1.13, -1.45], "Si98": [1.48, -0.91, -1.39], "O190": [-1.79, 1.79, -0.07], "O203": [2.66, -1.86, -0.74], "O157": [0.33, -2.27, 2.48], "Si95": [2.78, 0.49, -2.61], "Si124": [-1.11, -1.96, 3.23], "Si131": [-3.13, 2.32, 0.61], "Si123": [3.67, -2.08, 0.49], "O204": [-2.74, 2.82, 2.11], "O152": [4.76, -0.91, 0.65], "O196": [-3.72, 3.6, -0.17]}, "end, those over 0.1 Å from the start": {"H211": [-0.29, 0.25, -1.44], "O209": [1.06, -0.4, 0.13], "H210": [0.59, -1.01, 0.71], "Si99": [-1.32, 1.3, -1.59], "Si98": [1.61, -0.99, -1.3], "O190": [-1.81, 1.75, -0.09], "O203": [2.82, -2.01, -0.84], "Si95": [2.78, 0.45, -2.61], "Si91": [-2.84, 0.11, -2.85], "Si131": [-3.14, 2.31, 0.63], "O188": [2.82, -2.16, 1.83], "Si123": [3.71, -2.13, 0.51], "O152": [4.77, -0.92, 0.68], "O196": [-3.7, 3.59, -0.19]}}, "other_routes_in_r²SCAN": ["Its top lies 0.42 eV over the given one's."], "run_times": ["r²SCAN relaxation in our DFT code (208 atoms): 37 s on 16 vCPUs (AMD EPYC).", "r²SCAN single point with a search for lower states in our DFT code, 2 runs (207 to 208 atoms): 67 to 112 s each on 16 vCPUs (AMD EPYC, Intel Xeon).", "sketches of the reaction's routes from a model of springs: 4 s on 2 vCPUs (AMD EPYC).", "searches for saddles and their ends with a learned potential, and not DFT (210 atoms): 47 s on one shared H100.", "r²SCAN single point in our DFT code, 2 runs (210 atoms): 24 to 80 s each on 16 vCPUs (AMD EPYC, Intel Xeon).", "r²SCAN relaxation of a reaction's end in our DFT code, 5 runs (207 to 210 atoms): 52 to 165 s each on 16 vCPUs (AMD EPYC, AMD EPYC 9755, Intel Xeon).", "r²SCAN elastic band in our DFT code, 2 runs (210 atoms): 906 to 920 s each on 16 vCPUs (Intel Xeon).", "r²SCAN single point with a search for lower states in our DFT code, 3 runs (210 atoms): 10 to 11 s each on one H100.", "HSE06 relaxation in our DFT code (208 atoms): 17 s on one H200.", "HSE06 single point with a search for lower states in our DFT code (208 atoms): 27 s on one H200.", "HSE06 relaxation of a reaction's end in our DFT code, 2 runs (210 atoms): 12 to 14 s each on one H100.", "HSE06 elastic band in our DFT code (210 atoms): 64 s on one H100.", "HSE06 single point with a search for lower states in our DFT code, 3 runs (210 atoms): 26 to 28 s each on one H100.", "HSE06 relaxation of a reaction's end in our DFT code (207 atoms): 279 s on 16 vCPUs (Intel Xeon).", "HSE06 single point with a search for lower states in our DFT code (207 atoms): 989 s on 16 vCPUs (AMD EPYC).", "HISS single point with a search for lower states in our DFT code, 3 runs (210 atoms): 41 s each on one H100.", "HISS single point with a search for lower states in our DFT code (208 atoms): 50 s on one H200.", "HISS single point with a search for lower states in our DFT code (207 atoms): 1,057 s on 16 vCPUs (AMD EPYC).", "RPBE single point with a search for lower states in our DFT code, 3 runs (210 atoms): 9 to 11 s each on one H100.", "RPBE single point with a search for lower states in our DFT code, 2 runs (207 to 208 atoms): 53 to 153 s each on 16 vCPUs (AMD EPYC, Intel Xeon).", "r²SCAN+rVV10 single point with a search for lower states in our DFT code, 3 runs (210 atoms): 9 to 10 s each on one H100.", "r²SCAN+rVV10 single point with a search for lower states in our DFT code, 2 runs (207 to 208 atoms): 80 to 131 s each on 16 vCPUs (AMD EPYC, Intel Xeon 6975P-C).", "r²SCAN displacements of hydrogen in our DFT code, 3 runs (210 atoms): 157 to 178 s each on 16 vCPUs (AMD EPYC 9755)."]}